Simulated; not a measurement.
{"formula": "Pd7SnAs2Te2", "space_group": "I4/mmm", "property": "Mössbauer parameters", "of": {"nucleus": "119Sn"}, "method": {"name": "r²SCAN", "program": "dft", "known_error": "In our tests its isomer shifts missed 27 measured ones by 0.12 mm/s on average, and its splittings were typically a quarter off, and too large for tin(II)."}, "notes": ["The parameters are for atoms at rest. Velocities are for the γ ray of 23.87 keV. The splitting has the sign of eQVzz, for the excited level's tabulated quadrupole moment Q of −132 mb (Stone, IAEA, INDC(NDS)-0833, 2021).", "The isomer shift is against CaSnO₃ or SnO₂, from the density at the nucleus by a straight line that is fitted to the measured shifts of 27 sites. How well it ranks similar crystals hasn't been tested.", "Spin–orbit coupling is left out, which can move the gradients at and beside Sn and Te. In our tests it moved some heavy elements' by next to nothing, and Bi's in Bi₂Se₃ by over half."], "values": {"sites": {"Sn": {"isomer_shift_mm_per_s": 1.64, "quadrupole_splitting_mm_per_s": -0.26, "Vzz_1e21_V_per_m2": 3.2, "asymmetry": 0, "Vzz_axis": "along c"}}}, "structure": {"cell": {"a": 3.957, "c": 29.618}, "sites": [["Pd", "2a", 0, 0, 0], ["Pd", "4e", 0, 0, 0.2007], ["Pd", "8g", 0, 0.5, 0.0698], ["Sn", "2b", 0, 0, 0.5], ["As", "4e", 0, 0, 0.1189], ["Te", "4e", 0, 0, 0.2917]], "relaxed_in": "r²SCAN", "starting_structure": "a calculated one from the Alexandria database"}, "ground_state": {"method": "r²SCAN", "program": "dft", "energy_above_hull_meV_per_atom": 21, "magnetic_order": "none"}, "notes_on_the_results": {"notes": ["At Sn, a coarser mesh of k-points changes the quadrupole splitting by 0.03 mm/s.", "By Löwdin's projections, Sn's valence shell holds 1.43 s and 2.65 p electrons, of which the p orbital along the axis of Vzz holds 0.89 electrons, and the two across it 0.88 each on average. These counts move charge from anions to cations, so they compare only between sites with like neighbours, and to about 0.03 electron. In our tests an imbalance of under 0.2 electron followed the gradient poorly. In a few test crystals an s electron was worth about +3.6 mm/s of shift, and a p electron −0.4."]}, "run_times": {"this_property": ["r²SCAN single point with electric field gradients (12 atoms, 1,024 k-points): 22 s on 16 vCPUs (AMD EPYC).", "r²SCAN single point with electric field gradients (12 atoms, 400 k-points): 28 s on 4 vCPUs (AMD EPYC).", "r²SCAN single point (12 atoms, 400 k-points): 48 s on 4 vCPUs (AMD EPYC).", "Together these used 11 vCPU-minutes."]}}